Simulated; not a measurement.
{"place": "0.9 Å from the electrode's outer plane at interface 1", "stack": "amorphous Al₂O₃ between Mo(110) electrodes with 6.2 more O per nm²", "series": ["C in place of O, in a stack of amorphous Al₂O₃ between Mo(110) electrodes with 6.2 more O per nm², by its depth", "Impurities in place of O at interface 1, in a stack of amorphous Al₂O₃ between Mo(110) electrodes with 6.2 more O per nm², by the element", "C in place of O at the interface, for amorphous Al₂O₃ between electrodes, by the electrode"], "model": "The clean cell has 259 atoms and an area of 112 Å², with sides of 10.3 and 10.9 Å. It repeats the electrode and the oxide with no vacuum, so it's a shorted capacitor with two interfaces, whose outer planes of metal are 19.3 Å apart. The electrode is 5 atomic planes of bcc Mo(110). It has r²SCAN's lattice. The oxide has 7 O atoms beyond its formula for each interface. So thin a glass lies partly in layers along the electrodes. The learned potential PET-MAD melted the oxide and cooled it over 19 ps to its bulk's density, with springs that kept the electrode whole and the layers from mixing. r²SCAN took one of 3 such stacks, in which less space charge was frozen than in the lowest, tried 14 local disturbances on it (none of the last round lowered it by over 0.06 eV), and relaxed its atoms and period. It is one model, and a real interface has many structures. A barrier comes from a straight line through the oxide's inner potentials, extended towards the metal, though in a glass they can bend. ", "method": "Plane-wave PAW DFT, with waves that fade out about a cutoff of 510 eV and end at 561, a shifted 2×2×1 k-mesh and 0.2 eV of Gaussian smearing, extrapolated to none. The meta-GGA r²SCAN relaxed all the atoms. The screened hybrid HSE06, the meta-GGA LAK and the GGA PBEsol are single points on its structures. Each functional's last run had a search for lower electronic states, and a free spin unless a note says otherwise. A hybrid gives the oxide the widest gap of these, and is the least suited to the metal. The learned potential PET-MAD relaxed 15 starts at this site. r²SCAN relaxed 3 of the resulting forms. Before r²SCAN's lowest form was chosen, another learned potential relaxed 64 distortions of the best so far, and r²SCAN relaxed 1 of the new forms that it gave. The lattice is the clean stack's. Every formation energy includes r²SCAN's step to a 4×4×1 mesh, which is −0.06 eV. The oxide's band edges are its bulk's in the same functional, lined up by the potential at its inner atoms. A glass's lie in the tails of its bands. The cell is neutral, so any charge on the defect comes from the electrodes, whose Fermi level sets it. Every value is for this cell's 8.9 × 10¹³ defects per cm², with no correction to a lone defect. Inside the oxide that density favours smaller charges, lowers a positive defect's levels and raises a negative one's. No value has vibrations or temperature.", "known_errors": "Against 10 measured barriers for electrons, in stacks with stoichiometric interfaces, HSE06 was 1.34 eV off on average (42% of their size), mostly too low. That failed our check, as it did no better between like cases than predicting no change. Against 8 measured barriers for electrons, in stacks with oxidised interfaces, HSE06 was 0.80 eV off on average (25% of their size), mostly too low. That failed our check, as it did no better between like cases than predicting no change. A defect's shift of the barrier had the measured sign in 9 of 9 cases in HSE06, as a median over sites, though 7 of those medians were under 0.1 eV. No formation energy or size of a shift was checked. Where this model's barriers differ from a real gate's, a defect inside the oxide can take another charge there, and its energy differs by about its charge times that. In r²SCAN, doubling the cell's area (at one k-point) lowered the formation energies of charged defects inside the oxide by 0.07 to 0.21 eV in HfO₂ (four cases, averaging 3.5% of their mean size) and by 0.4 to 0.5 eV in SiO₂ (three, 23%). It moved two in amorphous Al₂O₃ by −0.1 and +0.7 eV, the second of which had rebuilt the small cell's glass, and two at an interface by up to 0.06 eV. A harder search, from other random starts, agreed within 0.02 eV in 22 of 23 sampled cases, and lowered one O vacancy in a glass by 1.4 eV (23%). Both used only PET-MAD. Further starts from another learned potential lowered 5 of 50 cases by over 0.1 eV, by a median of 0.4 eV (19%) and up to 4.8, and the method says whether this case had those. No search annealed, so a lower form can still be missed, above all in a glass.", "notes": ["In r²SCAN O251 has left its site, 1.3 Å from the electrode's outer plane at interface 1, for a place 4.1 Å away and 1.5 Å from the electrode's outer plane at interface 1. So the values are of the defect together with that rearrangement.", "In r²SCAN the bonding also changed over 5 Å from the defect (Mo72–O163), which is particular to this model, and the bands' shifts include that dipole.", "The barrier's shift is this form's, and not the defect's in general. In r²SCAN another form, in which no atom has left its site, is 1.47 eV higher, and at this cell's density shifts it by +0.03 eV instead of +0.23."], "conventions": "A formation energy exchanges atoms with graphite and O₂ molecules. A solid element has its r²SCAN structure and no spin. Edges and peaks count from the Fermi level, and the near atoms' places from the defect, with z rising through the oxide from interface 1 to 2. The barrier runs from the Fermi level to the oxide's conduction edge. The bands' shift fades towards a far electrode because the two are shorted. The barrier's shift follows that of the bands back to the nearer interface, and a positive one raises the electrode's effective work function.", "the_site_in_the_clean_stack_in_r²SCAN": [{"atom": "O150", "bonds_angstrom": ["Al 2.05", "Mo 2.06", "Mo 2.09", "Mo 2.23"], "bader_charge": -1.29}], "electron_barrier_of_the_clean_interface_eV": {"HSE06": 1.79, "LAK": 1.5, "r²SCAN": 1.46, "PBEsol": 1.01}, "agreement_of_the_functionals": {"formation_energy": "the same sign in all, with a spread of 0.33 eV, or 11% of its mean size", "shift_of_the_barrier": "the same sign in all, with a spread of 0.02 eV, or 9% of its mean size"}, "relaxed_structure": {"r²SCAN": {"bonds_angstrom": {"C260": {"Al113": 1.88, "Mo67": 2.01, "Mo71": 2.02, "Mo70": 2.28, "Mo80": 2.34}}, "new_bonds_between_host_atoms_angstrom": {"Mo78–O251": 2.15, "Mo79–O251": 2.1, "Mo80–O251": 2.18, "Al217–O251": 1.94}, "broken_bonds_angstrom": {"Mo66–O251": 5.47, "Mo67–O251": 3.37, "Mo70–O251": 5.51, "Mo71–O247": 2.93, "Mo72–O163": 2.78, "Mo80–O165": 3.33, "Al113–O251": 3.49}, "largest_move_of_a_host_atom_angstrom": {"within 5 Å": 4.07, "beyond": 0.39}, "near_atoms_angstrom": {"C260": [0.0, 0.0, 0.0], "Al113": [-0.01, 0.15, 1.88], "Mo67": [1.29, 1.12, -1.06], "Mo71": [-1.38, -1.0, -1.08], "Mo70": [1.27, -1.59, -1.04], "Mo80": [-1.3, 1.75, -0.84], "O227": [-1.6, -0.35, 2.47], "O97": [0.36, 1.71, 2.48], "O247": [-2.99, 0.98, 0.37], "O214": [0.76, -1.04, 2.93], "Mo54": [-0.19, 0.09, -3.21], "O251": [-0.7, 3.3, 0.57], "O252": [2.24, -2.77, 0.4], "Al225": [-2.9, 0.74, 2.12], "Mo66": [3.77, 0.5, -0.87], "Mo78": [0.87, 3.71, -0.85], "Mo75": [-1.18, -3.64, -1.05]}}}, "other_minima_without_the_electronic_search": {"r²SCAN": [{"eV_higher": 1.33, "bonded_to": "four Mo and one Al"}, {"eV_higher": 1.47, "bonded_to": "three Mo and one Al"}, {"eV_higher": 1.89, "bonded_to": "four Mo and one Al"}]}, "electrons": {"HSE06": {"oxide_edges_nearest_the_defect_in_the_clean_stack_eV": {"valence": -3.65, "conduction": 1.79}, "bader_electrons_gained_by_the_electrode": -0.36, "bader_charges": {"C260": -1.82, "Al113": 2.52, "Mo67": 0.32, "Mo71": 0.32, "Mo70": 0.53, "Mo80": 0.72}, "their_changes_from_the_clean_stack": {"Al113": -0.03, "Mo67": 0.12, "Mo71": -0.12, "Mo70": -0.27, "Mo80": 0.48}, "spin_on_the_near_atoms_muB": 0.0, "shift_of_the_oxide's_bands_eV_by_distance_from_that_interface": {"4 Å": 0.19, "7 Å": 0.16, "10 Å": 0.13, "13 Å": 0.1, "16 Å": 0.05}}, "LAK": {"oxide_edges_nearest_the_defect_in_the_clean_stack_eV": {"valence": -2.98, "conduction": 1.5}, "bader_electrons_gained_by_the_electrode": -0.44, "bader_charges": {"C260": -1.91, "Al113": 2.54, "Mo67": 0.34, "Mo71": 0.32, "Mo70": 0.55, "Mo80": 0.73}, "their_changes_from_the_clean_stack": {"Al113": -0.02, "Mo67": 0.16, "Mo71": -0.11, "Mo70": -0.26, "Mo80": 0.52}, "spin_on_the_near_atoms_muB": 0.0, "shift_of_the_oxide's_bands_eV_by_distance_from_that_interface": {"4 Å": 0.18, "7 Å": 0.15, "10 Å": 0.12, "13 Å": 0.09, "16 Å": 0.05}}, "r²SCAN": {"oxide_edges_nearest_the_defect_in_the_clean_stack_eV": {"valence": -2.92, "conduction": 1.46}, "bader_electrons_gained_by_the_electrode": -0.37, "bader_charges": {"C260": -1.82, "Al113": 2.53, "Mo67": 0.31, "Mo71": 0.32, "Mo70": 0.53, "Mo80": 0.72}, "their_changes_from_the_clean_stack": {"Al113": -0.02, "Mo67": 0.12, "Mo71": -0.11, "Mo70": -0.27, "Mo80": 0.47}, "spin_on_the_near_atoms_muB": 0.0, "shift_of_the_oxide's_bands_eV_by_distance_from_that_interface": {"4 Å": 0.18, "7 Å": 0.16, "10 Å": 0.13, "13 Å": 0.09, "16 Å": 0.05}}, "PBEsol": {"oxide_edges_nearest_the_defect_in_the_clean_stack_eV": {"valence": -2.6, "conduction": 1.01}, "bader_electrons_gained_by_the_electrode": -0.3, "bader_charges": {"C260": -1.71, "Al113": 2.47, "Mo67": 0.28, "Mo71": 0.3, "Mo70": 0.5, "Mo80": 0.69}, "their_changes_from_the_clean_stack": {"Al113": -0.02, "Mo67": 0.09, "Mo71": -0.12, "Mo70": -0.27, "Mo80": 0.43}, "spin_on_the_near_atoms_muB": 0.0, "shift_of_the_oxide's_bands_eV_by_distance_from_that_interface": {"4 Å": 0.17, "7 Å": 0.15, "10 Å": 0.12, "13 Å": 0.09, "16 Å": 0.04}}}, "run_times": ["search of the defect's forms with the learned potential PET-MAD (259 atoms): 343 s on 16 vCPUs (AMD EPYC).", "relaxation with r²SCAN, 6 runs (259 atoms): 69 to 301 s each on 16 vCPUs (AMD EPYC).", "single point with r²SCAN, 4 runs (259 atoms): 315 to 1,593 s each on 16 vCPUs (AMD EPYC).", "relaxations with a learned potential, and not DFT (259 atoms): 18 s on one shared H100.", "single point with HSE06 (259 atoms): 155 s on one H200.", "single point with HSE06 (259 atoms): 225 s on one H100.", "single point with LAK, 2 runs (259 atoms): 894 to 2,498 s each on 16 vCPUs (AMD EPYC).", "single point with PBEsol, 2 runs (259 atoms): 379 to 840 s each on 16 vCPUs (AMD EPYC)."]}